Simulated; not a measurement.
{"formula": "Ag2AlTeSe4", "space_group": "P1", "property": "relaxed structure and formation energy", "method": {"name": "r²SCAN+rVV10", "program": "dft"}, "notes": ["DFT took every step of the relaxation. No distortion of lower symmetry was looked for, except any that an order of spins or orbitals brings, so the crystal may be unstable against one.", "The values with spin–orbit coupling rest on a further run, with no atom moved. All the others leave it out.", "The hull is built from a list of measured and predicted phases of these elements, in the same method. Most of those were relaxed by a learned potential and then loosely by DFT, which in a few left the potential's cell as it was.", "In our tests the cohesive energies of 22 transition metals missed by 0.4 eV per atom on average, and a compound carries its elements' errors in proportion.", "The states at the Fermi level are averaged over about 0.1 eV.", "A label such as Ag1 counts that element's sites, in the structure's order.", "The formation energy is relative to fcc Ag, fcc Al, trigonal Te and trigonal Se.", "Our list of phases has no other structure of this formula, so none was compared."], "caution": "Some of these results are doubtful; see the notes after them.", "structure": {"cell": {"a": 5.637, "b": 6.299, "c": 6.71, "alpha": 109.04, "beta": 109.44, "gamma": 96.75}, "sites": [["Ag", "1a", 0, 0, 0], ["Ag", "1a", 0.0694, 0.7767, 0.5779], ["Al", "1a", 0.6817, 0.2647, 0.5646], ["Te", "1a", 0.6445, 0.4948, 0.1126], ["Se", "1a", 0.0442, 0.5731, 0.8471], ["Se", "1a", 0.3567, 0.3911, 0.3174], ["Se", "1a", 0.5439, 0.0694, 0.7773], ["Se", "1a", 0.8409, -0.0081, 0.3387]], "relaxed_in": "r²SCAN+rVV10", "before_relaxation": {"source": "a calculated one from the Alexandria database", "space_group": "P1", "cell": {"a": 5.934, "b": 6.518, "c": 6.813, "alpha": 108.8, "beta": 109.92, "gamma": 99.91}, "sites": [["Ag", "1a", 0, 0, 0], ["Ag", "1a", 0.1001, 0.8159, 0.5998], ["Al", "1a", 0.7344, 0.2838, 0.5666], ["Te", "1a", 0.6874, 0.5104, 0.1157], ["Se", "1a", 0.0909, 0.6048, 0.8577], ["Se", "1a", 0.4117, 0.3811, 0.3088], ["Se", "1a", 0.5889, 0.0935, 0.7791], ["Se", "1a", 0.889, 0.0148, 0.3552]]}}, "values": {"formation_energy_eV_per_atom": -0.271, "energy_above_hull_meV_per_atom": 118, "cohesive_energy_eV_per_atom": 3.2, "band_gap_eV": 0.0, "states_at_fermi_level_per_eV_per_atom": 0.37, "unenhanced_sommerfeld_coefficient_mJ_per_K2_per_mol_of_atoms": 0.86, "density_g_per_cm3": 5.55, "volume_Å3_per_atom": 25.68, "magnetic_order": "none", "formation_energy_with_spin_orbit_eV_per_atom": -0.269, "band_gap_with_spin_orbit_eV": 0.0, "states_at_fermi_level_with_spin_orbit_per_eV_per_atom": 0.37, "dimensions_of_bonding": 3, "is_polar": true, "nearest_neighbours_Å": {"Al–Se": 2.37, "Ag–Se": 2.55, "Te–Se": 2.6}, "neighbours": {"Ag1": "4 Se at 2.62 to 2.72 Å and 1 Ag at 2.90 Å [AgSe₄, with angles of 86 to 130°]", "Ag2": "4 Se (3 at 2.55 to 2.68 and 1 at 3.41 Å), 1 Ag at 2.90 Å and 1 Te at 3.01 Å [2 more Se at 3.92 to 4.03 Å]", "Al": "4 Se (2 at 2.37, 1 at 2.41 and 1 at 2.43 Å) [AlSe₄ tetrahedron, angles 104 to 118°]", "Te": "3 Se (1 at 2.60, 1 at 2.72 and 1 at 2.88 Å) and 1 Ag at 3.01 Å", "Se1": "1 Al at 2.37 Å and 2 Ag at 2.56 and 2.62 Å", "Se2": "1 Al at 2.43 Å, 1 Te at 2.60 Å and 2 Ag at 2.69 and 3.41 Å", "Se3 and Se4": "1 Al at 2.37 to 2.41 Å, 2 Ag at 2.55 to 2.72 Å and 1 Te at 2.72 to 2.88 Å"}, "shortest_distances_of_other_pairs_Å": {"Ag–Al": 3.64}, "lowest_mixture_of_other_formulas": [{"formula": "AgAlSe2", "space_group": "I-42d", "share_of_atoms": 0.5, "formation_energy_eV_per_atom": -0.712, "structure_is_from": "the Materials Project"}, {"formula": "AgSe2", "space_group": "Pa-3", "share_of_atoms": 0.25, "formation_energy_eV_per_atom": -0.088, "structure_is_by_analogy": true}, {"formula": "Te2Se", "space_group": "C2", "share_of_atoms": 0.188, "formation_energy_eV_per_atom": -0.019, "structure_is_from": "our own calculations"}, {"formula": "Ag2Se", "space_group": "P2_12_12_1", "share_of_atoms": 0.062, "formation_energy_eV_per_atom": -0.125, "structure_is_from": "the Materials Project"}], "energy_above_that_mixture_meV_per_atom": 118}, "notes_on_the_results": {"notes": ["Through its 4 Se, each Ag shares corners with 4 Ag (Ag–Se–Ag 68 to 128°), 4 Al and 3 Te. Through its 4 Se, Al shares corners with 8 Ag and 3 Te. Through its 3 Se, Te shares corners with 6 Ag and 3 Al.", "Started from a learned potential's guess instead, DFT relaxes the crystal into another form, which isn't clearly lower.", "No lower state came from starting with parallel spins."], "on_the_method": {"known_error": "On compounds with a large volume per atom in our tests, it missed measured formation enthalpies by 0.06 eV per atom and volumes by 1.7% on average. Its competing phases and elements may have used any of our builds. Put on one zero, their energies agreed within 0.13 meV per atom in nine of ten, but about one magnetic run in fifty ended in another state."}}, "run_times": {"relaxation_and_ground_state": ["The learned potential PET-MAD, first guess at the structure, which DFT may not use (8 atoms): 13 s on 4 vCPUs (Intel Xeon).", "r²SCAN+rVV10 single point, 2 runs (8 atoms, 48 k-points, spin-polarised): 30 to 38 s each on 4 vCPUs (AMD EPYC).", "r²SCAN+rVV10 single point, 16 runs: from 9 s (8 atoms, 180 k-points, light settings) to 37 s (16 atoms, 90 k-points, spin-polarised, light settings) on 16 vCPUs, summing to 5.3 min.", "r²SCAN+rVV10 relaxation, 4 runs (8 atoms): from 8 s (80 k-points, 2 steps) to 48 s (210 k-points, 8 steps) on 16 vCPUs (AMD EPYC), summing to 2.0 min.", "r²SCAN+rVV10 single point with band energies (8 atoms, 252 k-points, bands at 616 k-points): 26 s on 16 vCPUs (AMD EPYC).", "r²SCAN+rVV10 single point with density of states (8 atoms, 100 k-points, 800-point k-mesh for the density of states): 16 s on 16 vCPUs (AMD EPYC).", "r²SCAN+rVV10+SOC single point with density of states (8 atoms, 100 k-points, 800-point k-mesh for the density of states): 89 s on 16 vCPUs (AMD EPYC).", "Together these used 2.6 vCPU-hours."]}}